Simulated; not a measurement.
{"formula": "CrRh5Pd2", "space_group": "I4/mmm", "property": "orbital make-up of the electronic states", "method": {"name": "r²SCAN, with Löwdin's projections of the states", "program": "our DFT code", "known_error": "In our tests on 61 crystals, our DFT code and VASP agreed within 0.05 eV on a centre and 1 point on a share nine times in ten, but another choice of orbitals often changes a share by 10 to 60% of itself, and typically moves a centre by 0.1 eV, or by 0.3 for an early metal's d and 0.7 for a metal's p."}, "notes": ["Our DFT code projects the states on free atoms' orbitals, made orthogonal by Löwdin's method, and our own script averages over energy, so counts and shares are approximate.", "A shell's centre is the mean energy of the middle 80% of its filled states, over all its element's atoms, and its marks are the means around their 10% and 90% points. Its count includes its share of the bonds, so a formally empty shell has one too.", "Energies are from the Fermi level, and states are counted down to −12 eV, or −17 for Cr 3d. A shell may have gaps between its marks, so its centre is a mean and needn't be a level. Weight in a distant band can pull a mark far out, and the centre too.", "Densities of states are of both spins, and are converged to about 5%, except beside narrow peaks and in dips. Those at the Fermi level are averaged over about 0.1 eV, so beside a steep edge they take in its tail.", "The rest of the states lies in shells that aren't named, such as most elements' outer s, or in no orbital, as between the atoms. Most metals' empty p shells aren't projected on, so their neighbours' counts and shares take in part of that weight.", "The remaining notes are on the crystal's structure and ground state.", "r²SCAN puts the magnetic metals Cr, Fe and Co too low in energy beside many of their compounds, so one that has been made can seem unstable, most of all where that element is among its competing phases.", "r²SCAN can give a metal moments that are too large, or that the real one lacks, and can choose the wrong order."], "structure": {"cell": {"a": 3.804, "c": 15.379}, "sites": [["Cr", "2a", 0, 0, 0], ["Rh", "2b", 0, 0, 0.5], ["Rh", "8g", 0, 0.5, 0.1194], ["Pd", "4e", 0, 0, 0.251]], "relaxed_in": "r²SCAN", "starting_structure": "a calculated one from the Alexandria database"}, "values": {"filled_shells": {"Cr 3d": {"electrons_per_atom": 4.8, "centre_eV": -2.41, "lower_mark_eV": -4.9, "upper_mark_eV": -0.6}, "Rh 4d": {"electrons_per_atom": 8.2, "centre_eV": -2.93, "lower_mark_eV": -5.2, "upper_mark_eV": -0.7}, "Pd 4d": {"electrons_per_atom": 9.2, "centre_eV": -3.13, "lower_mark_eV": -5.2, "upper_mark_eV": -0.9}}, "states_at_the_fermi_level_per_eV_per_atom": 1.05, "mean_states_per_eV_per_atom_in_ranges_from_the_fermi_level": {"−1.5 to 0 eV": 1.33, "−0.3 to 0 eV": 1.14, "0 to 0.3 eV": 1.06, "0 to 1.5 eV": 0.85}, "shares_at_the_fermi_level_percent": {"Rh 4d": 65, "Pd 4d": 18, "Cr 3d": 10, "the rest": 7}, "states_at_the_fermi_level_per_eV_per_atom_of_its_element": {"Cr 3d": 0.81, "Rh 4d": 1.09, "Pd 4d": 0.77}}, "ground_state": {"method": "r²SCAN", "program": "our DFT code", "energy_above_hull_meV_per_atom": 28, "magnetic_order": "ferrimagnetic"}, "notes_on_the_results": {"notes": ["Within 1.5 eV of the Fermi level the density of states, per eV and atom and averaged over about 0.1 eV, is highest (1.55) at −1.10 eV. Within 1.5 eV of the Fermi level it is lowest (0.32) at +1.35 eV."]}, "run_times": {"this_property": ["Our DFT code, r²SCAN single point with density of states (8 atoms, 10×10×10 k-mesh, 18×18×18 k-mesh for the density of states, spin-polarised): 58 s on 16 vCPUs (AMD EPYC)."]}}